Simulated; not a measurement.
{"formula": "Nb2Co3Ir3", "space_group": "Pm", "property": "magnetic moments under pressure", "method": {"name": "r²SCAN, from cells of slightly less and more volume with the shape and atoms relaxed, at 0 K", "program": "dft", "known_error": "In our tests of r²SCAN on three strongly magnetic metals, the net moment's fall with pressure was within 12% of the measured one in two of them, but three times too small in YFe₂, and in 29 crystals whose d ln m/d ln V was 1 or more, another meta-GGA found no magnetic order in half, and typically differed by a factor of two in the rest."}, "notes": ["The values leave out spin–orbit coupling.", "The remaining notes are on the crystal's structure and ground state.", "r²SCAN puts the magnetic metals Cr, Fe and Co too low in energy beside many of their compounds, so one that has been made can seem unstable, most of all where that element is among its competing phases.", "r²SCAN can give a metal moments that are too large, or that the real one lacks, and can choose the wrong order."], "values": {"log_moment_slope_with_log_volume": 2.61, "hydrostatic_bulk_modulus_GPa": 245}, "structure": {"cell": {"a": 5.387, "b": 4.343, "c": 5.401, "beta": 119.8}, "sites": [["Nb", "1a", 0, 0, 0], ["Nb", "1b", 0.3277, 0.5, 0.6626], ["Co", "1a", 0.5021, 0, 0.0049], ["Co", "1a", 0.9903, 0, 0.493], ["Co", "1b", 0.342, 0.5, 0.1708], ["Ir", "1a", 0.4929, 0, 0.4793], ["Ir", "1b", 0.8153, 0.5, 0.1628], ["Ir", "1b", 0.8351, 0.5, 0.6567]], "relaxed_in": "r²SCAN", "starting_structure": "a calculated one from the Open Quantum Materials Database"}, "ground_state": {"method": "r²SCAN", "program": "dft", "energy_above_hull_meV_per_atom": 14, "magnetic_order": "antiferromagnetic"}, "notes_on_the_results": {"notes": ["With 2% less and more volume (steps of 0.02 in ln V), and the shape and atoms relaxed, in the same magnetic order, the pressure changes by +5.13 and −4.68 GPa, which is a bulk modulus of 245 GPa. Each 1% of volume changes a by 0.33%, b by 0.35% and c by 0.33%, and the angles too.", "The integral of the spin density's size, which is 0.64 μB per atom, changes by −5.44% when squeezed and by +5.00% when stretched, so d ln m/d ln V is 2.61."]}, "run_times": {"this_property": ["r²SCAN relaxation in a fixed cell, 9 runs (16 atoms, 392 k-points, spin-polarised): from 1.8 min (3 steps) to 4.8 min (4 steps) on 16 vCPUs, summing to 26 min."]}}